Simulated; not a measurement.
{"material": "amorphous SiO₂/largely crystalline HfO₂ with an oxide layer of 50% Al and 50% Y", "family": "dipole layers between amorphous silica and largely crystalline hafnia", "design": {"dopant": "Y", "codopant": "Al", "share": 50}, "added_cations_1e14_per_cm2": {"Al": 3.63, "Y": 3.63}, "method": "Learned potentials made this structure. NEP89 quenched the two films, and PET-MAD relaxed them, and then, with every mass set to 25 u, melted the middle of the stack at 5000 K, held it at 3200 K for 4.5 ps, cooled it to 1400 K in 9 ps and then to 100 K, and relaxed it. r²SCAN at 500 eV (PAW, Γ point, dipole correction) then relaxed it for up to 12 steps, towards 0.12 eV/Å. Atoms tagged 0 stayed where the potentials put them, and those tagged 2 moved as one body. The undoped stacks' and crystalline oxides' values were calculated beforehand in the DFT code, with the same PAW files. A threshold shift is the vacuum step of a blank, which is the same stack with a layer of HfO₂, less this stack's.", "check_against_measurements": "This method missed its check: for six elements, differences between mean shifts were 0.32 V off, where 0.25 was allowed and predicting no change gives 0.44. That supports a large change's direction, and not its size. The other quantities are unchecked. Measured with Al alone, in other stacks: +40 mV for each 10¹⁴/cm² (Suarez-Segovia et al., IEEE Electron Device Letters), and +0.12 V for 0.56 nm of its oxide (Zheng et al., IEEE Transactions on Electron Devices, 2022). Measured with Y alone, in other stacks: −0.14 V for 0.1 nm of its oxide, and −0.22 V for 0.7 nm (Zheng et al., IEEE Transactions on Electron Devices, 2022).", "limits": "There is no silicon channel, gate metal or fixed charge, and the layer was put at the interface by hand. The potentials have no explicit long-range electrostatics. PET-MAD's energies favour large dipoles more than r²SCAN's do, so it probably exaggerates differences between layers. The slab's free faces can set its gap. The melt's height is fixed by an assumed volume for each oxide, which the added thickness mostly repeats.", "note": "This is one small glass. Its step scatters from glass to glass by 0.6 to 1.2 V, depending on the layer, so only the mean of many is a prediction. A state's shares are as the DFT code divides it among the atoms, and another division would give other shares.", "zero_of_the_shifts": "The blank only adds HfO₂ to HfO₂, which should shift nothing, yet its vacuum step lies 0.26 ± 0.05 V from that of the stack with no layer, for an unknown cause. So the zero of these shifts is unsure by about that much, and those from the blank were mostly more negative than the measured ones. This layer's mean shift is negative from the blank and positive from the stack with no layer, so the calculation doesn't show which way it moves a threshold.", "threshold_shift_of_all_cells_V": {"mean": -0.181, "standard_error": 0.07, "cells": 128, "mean_from_the_stack_with_no_layer": 0.084}, "r2SCAN": {"vacuum_step_hafnia_less_silica_eV": -2.096, "slab_gap_eV": 3.905, "highest_filled_state_shares": {"O": 0.95, "Si": 0.03, "Hf": 0.0, "Y": 0.01, "Al": 0.0}, "lowest_empty_state_shares": {"O": 0.41, "Si": 0.0, "Hf": 0.59, "Y": 0.0, "Al": 0.0}, "threshold_shift_V": 0.093, "largest_force_left_eV_per_angstrom": 0.096, "dopants": {"Al": {"effective_coordination_number": 4.39, "oxygen_bond_angstrom": 1.818, "share_of_its_oxygens_on_Si": 0.75, "share_of_its_oxygens_on_Hf": 0.31}, "Y": {"effective_coordination_number": 5.37, "oxygen_bond_angstrom": 2.289, "share_of_its_oxygens_on_Si": 0.61, "share_of_its_oxygens_on_Hf": 0.48}}, "Si_O_Si_bridges": 38, "oxygens_on_one_Si": 20, "O_O_bonds": 0}, "structure_from_the_learned_potentials": {"cell_angstrom": [10.5, 10.5, 30.0], "elements": "O O Si O Si Si Si O O O O Si O O O O O O O Si O Si O Si O Si Si O O Si O Si O O O O O Si O O Si O Si Si O O Si O O O O Si Si O O O Si O Si O O O O O O O O Si O Si Si O Hf O O Hf O Hf O O Hf O Hf O O O O O Hf Hf O O Hf O O O O Hf O O Hf O O O O O O O Hf Hf O O O O Hf O Hf O Hf Hf O O Hf Hf Hf O O Hf O O Hf O Hf O O O O Hf O Hf O O O O Y Y Y O O O Al O Al O O Al O O Al O Y O O O", "tags": "01110001101101101001010101101101101111000100010111111011000110001001110122111111122221211221121121211211112212212122222112221121222221112211212111111111111111111111", "positions_angstrom": [[1.367, 3.552, 9.498], [2.205, 6.757, 15.103], [6.843, 4.909, 9.972], [5.605, 3.715, 13.453], [2.68, 0.043, 7.703], [1.785, 3.06, 8.002], [7.221, 2.867, 6.387], [6.801, 9.375, 14.798], [7.994, 7.948, 11.274], [1.906, 1.447, 7.935], [6.696, 10.079, 12.189], [6.594, 8.63, 16.246], [5.672, 4.278, 9.09], [10.346, 0.25, 14.811], [7.536, 6.882, 13.635], [3.459, 10.0, 9.049], [3.032, 4.164, 14.262], [0.466, 3.497, 7.076], [2.461, 7.602, 9.028], [1.94, 3.02, 13.952], [6.526, 1.433, 5.985], [0.534, 9.502, 14.03], [8.234, 2.994, 7.739], [7.745, 9.545, 11.029], [9.153, 5.465, 7.009], [7.628, 6.553, 12.073], [6.945, 2.887, 13.797], [6.089, 9.77, 7.219], [9.114, 10.383, 11.232], [6.145, 10.349, 13.702], [8.081, 5.749, 9.327], [0.216, 10.26, 11.022], [10.083, 3.355, 11.218], [5.876, 3.805, 6.6], [2.11, 9.35, 14.634], [0.857, 9.809, 12.454], [6.38, 5.881, 11.22], [0.999, 2.749, 10.902], [10.291, 7.312, 8.322], [7.688, 7.738, 7.797], [4.943, 3.433, 7.91], [9.126, 10.165, 17.092], [8.811, 6.591, 8.13], [9.366, 3.856, 6.856], [3.839, 0.305, 6.555], [3.742, 8.271, 11.19], [5.399, 0.698, 6.952], [1.817, 2.9, 12.326], [7.751, 3.689, 14.965], [8.756, 5.346, 12.065], [5.193, 7.806, 16.311], [0.869, 6.258, 15.868], [8.642, 3.774, 11.651], [5.242, 8.067, 9.009], [7.534, 3.571, 10.52], [1.31, 5.112, 16.969], [3.756, 8.474, 9.581], [8.5, 3.417, 5.467], [6.584, 8.789, 8.387], [4.526, 10.032, 13.769], [9.926, 5.694, 15.18], [1.533, 9.385, 7.406], [3.312, 3.668, 7.7], [7.314, 9.8, 9.436], [6.443, 1.382, 14.236], [0.505, 9.265, 9.799], [5.182, 1.82, 8.142], [10.029, 0.789, 16.323], [8.129, 2.699, 12.74], [4.609, 4.621, 14.445], [1.046, 8.33, 8.585], [0.89, 1.17, 10.615], [8.413, 9.698, 22.999], [4.915, 0.634, 24.526], [6.496, 9.737, 17.449], [1.381, 0.148, 19.125], [1.318, 6.814, 20.606], [4.792, 5.519, 19.302], [8.467, 9.431, 20.922], [6.527, 6.538, 18.889], [10.079, 2.522, 20.386], [10.16, 5.566, 22.717], [1.408, 4.447, 23.003], [3.163, 0.31, 22.714], [3.161, 5.557, 22.708], [0.392, 7.621, 16.611], [10.163, 0.315, 22.706], [9.957, 0.805, 19.284], [1.326, 5.29, 19.13], [6.663, 7.033, 24.099], [1.411, 0.632, 24.527], [4.81, 7.127, 20.634], [4.829, 0.228, 18.476], [1.408, 3.074, 24.477], [10.041, 6.262, 18.92], [0.627, 3.32, 14.909], [4.908, 3.076, 24.481], [8.232, 5.38, 19.081], [3.16, 3.032, 22.521], [4.799, 1.589, 20.38], [6.487, 2.687, 20.37], [8.41, 5.886, 24.533], [2.611, 1.729, 14.731], [1.502, 4.195, 20.892], [3.093, 6.656, 18.686], [3.029, 1.498, 18.578], [10.161, 8.289, 22.52], [6.662, 8.287, 22.516], [6.826, 7.946, 20.396], [10.162, 7.036, 24.105], [4.912, 5.884, 24.522], [6.344, 4.094, 18.869], [10.163, 3.039, 22.519], [8.48, 4.052, 20.607], [3.163, 7.031, 24.096], [3.162, 8.283, 22.512], [10.163, 1.782, 24.101], [6.664, 0.314, 22.709], [6.663, 1.78, 24.104], [3.084, 2.754, 20.366], [8.099, 1.562, 20.518], [8.413, 0.632, 24.527], [1.412, 9.697, 22.998], [3.162, 1.78, 24.105], [10.023, 7.947, 20.372], [4.821, 4.239, 20.885], [8.411, 8.328, 24.472], [2.909, 7.961, 20.415], [4.911, 8.325, 24.47], [8.414, 3.074, 24.474], [4.911, 4.442, 23.002], [6.663, 5.562, 22.711], [8.412, 4.449, 23.004], [3.267, 9.35, 18.941], [6.01, 9.741, 19.905], [8.391, 6.725, 20.816], [1.414, 8.326, 24.471], [4.913, 9.696, 22.998], [1.455, 9.422, 20.898], [8.021, 0.002, 19.054], [1.414, 5.885, 24.528], [1.446, 1.574, 20.645], [6.657, 3.035, 22.523], [9.224, 2.182, 16.386], [3.13, 8.119, 16.8], [6.78, 3.192, 16.893], [2.021, 2.912, 17.0], [5.016, 4.161, 15.979], [4.646, 6.132, 13.907], [0.378, 8.888, 18.715], [8.849, 7.155, 14.732], [8.408, 8.408, 18.844], [9.556, 8.428, 17.444], [10.087, 8.22, 14.096], [3.909, 10.349, 16.569], [9.43, 3.896, 15.708], [3.192, 4.106, 18.791], [6.544, 1.527, 18.433], [3.317, 0.162, 14.941], [8.526, 4.509, 17.275], [3.571, 7.794, 13.265], [8.092, 7.785, 16.273], [0.397, 3.428, 18.754], [0.984, 0.899, 17.094]]}, "structure_after_r2SCAN": {"cell_angstrom": [10.5, 10.5, 30.0], "elements": "O O Si O Si Si Si O O O O Si O O O O O O O Si O Si O Si O Si Si O O Si O Si O O O O O Si O O Si O Si Si O O Si O O O O Si Si O O O Si O Si O O O O O O O O Si O Si Si O Hf O O Hf O Hf O O Hf O Hf O O O O O Hf Hf O O Hf O O O O Hf O O Hf O O O O O O O Hf Hf O O O O Hf O Hf O Hf Hf O O Hf Hf Hf O O Hf O O Hf O Hf O O O O Hf O Hf O O O O Y Y Y O O O Al O Al O O Al O O Al O Y O O O", "tags": "01110001101101101001010101101101101111000100010111111011000110001001110122111111122221211221121121211211112212212122222112221121222221112211212111111111111111111111", "positions_angstrom": [[1.367, 3.552, 9.498], [2.223, 6.908, 14.871], [6.843, 4.912, 9.956], [5.636, 3.76, 13.245], [2.68, 0.043, 7.703], [1.785, 3.06, 8.002], [7.221, 2.867, 6.387], [6.812, 9.478, 14.657], [7.946, 7.965, 11.232], [1.906, 1.447, 7.935], [6.678, 10.183, 12.1], [6.58, 8.739, 16.097], [5.672, 4.278, 9.09], [10.371, 0.429, 14.612], [7.502, 6.963, 13.58], [3.459, 10.0, 9.049], [3.076, 4.308, 14.035], [0.466, 3.497, 7.076], [2.461, 7.602, 9.028], [1.988, 3.144, 13.815], [6.526, 1.433, 5.985], [0.567, 9.63, 13.926], [8.234, 2.994, 7.739], [7.741, 9.566, 11.01], [9.153, 5.465, 7.009], [7.581, 6.578, 12.034], [6.975, 2.958, 13.658], [6.089, 9.77, 7.219], [9.124, 10.355, 11.264], [6.141, 10.479, 13.602], [8.081, 5.749, 9.327], [0.211, 10.286, 10.984], [10.168, 3.504, 11.284], [5.876, 3.805, 6.6], [2.111, 9.517, 14.608], [0.964, 9.887, 12.37], [6.352, 5.88, 11.187], [0.996, 2.764, 10.874], [10.291, 7.312, 8.322], [7.688, 7.738, 7.797], [4.943, 3.433, 7.91], [9.143, 10.313, 16.877], [8.811, 6.591, 8.13], [9.366, 3.856, 6.856], [3.839, 0.305, 6.555], [3.758, 8.304, 11.18], [5.399, 0.698, 6.952], [1.911, 2.858, 12.221], [7.776, 3.857, 14.758], [8.705, 5.372, 12.061], [5.155, 7.946, 16.119], [0.897, 6.41, 15.649], [8.673, 3.809, 11.61], [5.242, 8.067, 9.009], [7.582, 3.582, 10.468], [1.347, 5.276, 16.75], [3.756, 8.474, 9.581], [8.5, 3.417, 5.467], [6.584, 8.789, 8.387], [4.523, 10.198, 13.652], [9.952, 5.844, 14.987], [1.533, 9.385, 7.406], [3.312, 3.668, 7.7], [7.314, 9.8, 9.436], [6.46, 1.49, 14.187], [0.505, 9.265, 9.799], [5.182, 1.82, 8.142], [10.044, 0.949, 16.124], [8.171, 2.672, 12.642], [4.666, 4.69, 14.24], [1.046, 8.33, 8.585], [0.775, 1.219, 10.532], [8.423, 9.897, 22.751], [4.925, 0.832, 24.278], [6.498, 9.849, 17.296], [1.391, 0.333, 18.916], [1.321, 6.981, 20.388], [4.805, 5.69, 19.046], [8.479, 9.617, 20.687], [6.537, 6.721, 18.64], [10.095, 2.707, 20.153], [10.17, 5.765, 22.469], [1.418, 4.646, 22.755], [3.173, 0.509, 22.466], [3.171, 5.756, 22.46], [0.435, 7.766, 16.418], [10.173, 0.514, 22.458], [9.969, 0.988, 19.061], [1.334, 5.477, 18.891], [6.672, 7.232, 23.851], [1.42, 0.831, 24.279], [4.813, 7.278, 20.391], [4.846, 0.39, 18.299], [1.418, 3.273, 24.229], [10.052, 6.445, 18.685], [0.661, 3.487, 14.726], [4.917, 3.274, 24.233], [8.242, 5.564, 18.837], [3.17, 3.23, 22.273], [4.812, 1.78, 20.181], [6.502, 2.866, 20.139], [8.419, 6.085, 24.285], [2.662, 1.913, 14.681], [1.502, 4.374, 20.648], [3.077, 6.835, 18.462], [3.043, 1.669, 18.386], [10.171, 8.488, 22.272], [6.671, 8.486, 22.268], [6.819, 8.109, 20.162], [10.172, 7.235, 23.857], [4.922, 6.083, 24.274], [6.368, 4.268, 18.633], [10.173, 3.238, 22.271], [8.503, 4.235, 20.363], [3.172, 7.23, 23.848], [3.172, 8.482, 22.264], [10.173, 1.981, 23.853], [6.673, 0.513, 22.461], [6.672, 1.979, 23.856], [3.091, 2.937, 20.138], [8.113, 1.746, 20.303], [8.423, 0.831, 24.279], [1.422, 9.896, 22.75], [3.172, 1.979, 23.857], [10.033, 8.121, 20.146], [4.836, 4.433, 20.639], [8.421, 8.526, 24.224], [2.91, 8.121, 20.191], [4.921, 8.524, 24.222], [8.424, 3.273, 24.227], [4.921, 4.642, 22.754], [6.672, 5.761, 22.463], [8.422, 4.648, 22.756], [3.275, 9.522, 18.748], [5.993, 9.91, 19.738], [8.391, 6.904, 20.58], [1.424, 8.525, 24.223], [4.923, 9.896, 22.75], [1.454, 9.59, 20.667], [8.05, 0.175, 18.843], [1.424, 6.084, 24.28], [1.453, 1.752, 20.439], [6.667, 3.234, 22.276], [9.238, 2.338, 16.176], [3.079, 8.331, 16.639], [6.83, 3.325, 16.687], [2.057, 3.074, 16.813], [5.043, 4.216, 15.771], [4.77, 6.204, 13.748], [0.407, 9.057, 18.489], [8.85, 7.292, 14.596], [8.437, 8.579, 18.638], [9.58, 8.576, 17.239], [10.07, 8.385, 13.982], [3.936, 10.505, 16.425], [9.466, 4.05, 15.5], [3.212, 4.281, 18.557], [6.562, 1.681, 18.23], [3.334, 0.328, 14.816], [8.574, 4.666, 17.064], [3.646, 7.865, 13.23], [8.089, 7.907, 16.135], [0.444, 3.58, 18.516], [0.992, 1.057, 16.902]]}, "run_times": ["melt and quench of 2 cells with the learned potential PET-MAD, 64 runs (164 atoms): 1,967 to 5,320 s each on 4 vCPUs (AMD EPYC, Intel Xeon).", "r²SCAN relaxation, 128 runs (164 atoms): 101 to 835 s each on 16 vCPUs (AMD EPYC, Intel Xeon).", "HSE06 single point, 4 runs (164 atoms): 487 to 615 s each on 16 vCPUs (AMD EPYC)."]}